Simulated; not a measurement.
{"formula": "Ta4NbRu5", "space_group": "P4/mmm", "property": "plasma frequency and Fermi velocity", "method": {"name": "r²SCAN", "program": "The DFT code and BoltzTraP2 26.3.1", "known_error": "In our tests on 28 metals, its plasma frequencies missed the measured ones by 13% in the median and were mostly too high, most of all in the magnets Fe and FeSn, at 1.7 and 2.6 times the measured."}, "notes": ["BoltzTraP2 interpolated the bands from 2189 irreducible k-points. The sums over the Fermi surface are at 300 K, without spin–orbit coupling. The plasma frequency is Drude's, unscreened. All electrons are taken to have one mean free path λ, which isn't calculated. Correlations that make electrons heavier are left out.", "These are the figures of the magnetic order that is given, and can change much with that order."], "caution": "The crystal's structure or ground state is in some doubt; see the notes after the results.", "structure": {"cell": {"a": 3.05, "c": 17.002}, "sites": [["Ta", "2g", 0, 0, 0.2011], ["Ta", "2g", 0, 0, 0.4003], ["Nb", "1a", 0, 0, 0], ["Ru", "1d", 0.5, 0.5, 0.5], ["Ru", "2h", 0.5, 0.5, 0.1112], ["Ru", "2h", 0.5, 0.5, 0.2977]], "relaxed_in": "r²SCAN", "starting_structure": "a calculated one from the Alexandria database"}, "values": {"plasma_frequency_eV": 4.75, "rms_fermi_velocity_1e5_m_per_s": 4.27, "resistivity_times_mean_free_path_1e-16_ohm_m2": 10.4, "lowest_plasma_frequency_eV": 3.51, "highest_plasma_frequency_eV": 5.26, "resistivity_times_mean_free_path_along_best_axis_1e-16_ohm_m2": 8.83, "resistivity_times_mean_free_path_along_worst_axis_1e-16_ohm_m2": 16.1, "spin_polarisation_of_current_percent": 10}, "ground_state": {"method": "r²SCAN", "program": "dft", "energy_above_hull_meV_per_atom": 60, "magnetic_order": "ferromagnetic", "kind_of_order_is_decided_in_this_method": false}, "notes_on_the_results": {"notes": ["The plasma frequency is 5.26 eV in the ab plane and 3.51 along c, with a root mean square of 4.75.", "The resistivity times λ is 8.83 × 10⁻¹⁶ Ω m² in the ab plane and 16.1 along c, with a harmonic mean of 10.4.", "The mean plasma frequency is 3.51 eV for the majority spin and 3.19 eV for the minority spin, which add in squares. In these sums the two spins have 0.39 and 0.36 states per eV and atom, with root-mean-square velocities of 4.39 and 4.13 × 10⁵ m/s. With one relaxation time, the current's spin polarisation is 10%, in favour of the majority spin.", "The remaining notes are on the crystal's structure and ground state.", "The magnetic order is undecided, since the lowest states are too close to rank with confidence. DFT often gives a metal weak moments that the real one lacks, so this one's may not be real."]}, "run_times": {"this_property": ["r²SCAN single point with band energies, 14 runs (10 atoms, 512 k-points, spin-polarised): from 13 s (bands at 63 k-points) to 44 s (bands at 320 k-points) on 16 vCPUs, summing to 6.3 min.", "BoltzTraP2, band interpolation and Boltzmann transport, 5 runs (10 atoms): from 14 s (24 bands, 63 irreducible k-points) to 76 s (28 bands, 2,189 irreducible k-points) on 4 vCPUs (AMD EPYC), summing to 2.5 min.", "Together these used 1.9 vCPU-hours."]}}